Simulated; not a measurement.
{"formula": "PbHfO3", "space_group": "Pbam", "property": "the electronic and static permittivities, Born charges and optical vibrations at Γ", "method": {"name": "the dielectric response, starting from the crystal as relaxed in r²SCAN+D3", "program": "our DFT code", "run_in": "r²SCAN+D3", "as_run": ["Our DFT code calculated the response to a field and the vibrations at Γ by perturbation theory in r²SCAN+D3, for the relaxed crystal."], "by_quantity": ["birefringence: r²SCAN+D3, of the electrons alone, at long wavelengths; in size", "refractive index: r²SCAN+D3, of the electrons alone, at long wavelengths"], "in_general": "Perturbation theory gives the electronic permittivity and, except in most magnets, the Born charges. Where it can't take the ground state's functional, another stands in. Harmonic vibrations give the ions' part. Against measurements, r²SCAN's electronic permittivity was typically 5% off (HSE06's 2%), at worst 31% high or 66% low, and the top frequency 3%. Across 120 crystals, r²SCAN's static permittivity was typically 4% off below 20, and 21% above. Our DFT code gives the electrons' response and force constants. A repeat uses VASP. Our own scripts take slopes where runs give only forces or Berry phases, impose symmetry and sum rules, find the modes, and apply Gonze and Lee's formulas."}, "notes": ["Our DFT code calculated the response to a field and the vibrations at Γ by perturbation theory in r²SCAN+D3, for the relaxed crystal."], "structure": {"cell": {"a": 5.844, "b": 11.708, "c": 8.16}, "sites": [["Pb", "4g", 0.2095, 0.1294, 0], ["Pb", "4h", 0.2036, 0.1238, 0.5], ["Hf", "8i", 0.2422, 0.3759, 0.2504], ["O", "4e", 0, 0, 0.2942], ["O", "4f", 0, 0.5, 0.2698], ["O", "4g", 0.2037, 0.9032, 0], ["O", "4h", 0.2279, 0.8453, 0.5], ["O", "8i", 0.0284, 0.2393, 0.2207]], "relaxed_in": "r²SCAN+D3", "starting_structure": "a measured one from the Crystallography Open Database"}, "values": {"electronic_permittivity": 5.57, "static_permittivity": 88.0, "refractive_index": 2.359, "birefringence": 0.041, "lowest_optical_vibration_at_Γ_in_cm⁻¹": 30, "highest_vibration_at_Γ_without_the_longitudinal_shift_in_cm⁻¹": 808, "highest_vibration_at_Γ_with_the_longitudinal_shift_in_cm⁻¹": 808}, "notes_on_the_results": {"notes": ["Electronic permittivity ε∞, with the ions held: 5.47 along a, 5.66 along b and 5.57 along c, with a mean of 5.57. Well below the gap and above the vibrations, the mean gives a refractive index of 2.359, and the birefringence is 0.041.", "Born charges in e, as means over directions, with their range over an element's sites: Pb +3.48 to +3.56, Hf +5.63, O −3.10 to −3.04.", "Static permittivity, with the ions free and the cell held: 50.2 along a, 125 along b and 88.9 along c, with a mean of 88.0. Of the 82.4 that the ions add to the mean, 19.7 comes from the vibration at 64 cm⁻¹ (kinetic energy 46% Pb, 31% O and 23% Hf), 16.6 from that at 46 cm⁻¹ (79% Pb and 13% O) and 7.71 from that at 54 cm⁻¹ (74% Pb and 17% Hf). The lowest vibration that adds 0.1 or more is at 33 cm⁻¹ (64% Pb and 34% O), and adds 0.12. The polar vibrations' mean frequency, weighted by what each adds and taken over inverse squares, is 67 cm⁻¹.", "Optical vibrations at Γ, without the longitudinal shift, run from 30 to 808 cm⁻¹, and number 117. The lowest one's kinetic energy is 82% Pb and 14% O, and the highest one's 100% O. With the field that a long polar wave brings, the polar vibrations reach 783 cm⁻¹ at most, so the highest frequency is still the 808 of one that isn't polar."]}, "run_times": {"this_calculation": ["Our DFT code, r²SCAN+D3 DFPT Γ-point phonons, permittivity and Born charges with their ground state (40 atoms, 16 k-points, 256-point k-mesh for the field's response in a reduced basis): 71 min on 16 vCPUs (Intel Xeon)."]}}